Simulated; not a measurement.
{"formula": "NbFeRu2", "space_group": "Fm-3m", "property": "optical response and colour of a metal", "method": {"name": "r²SCAN", "program": "dft", "known_error": "In our tests on 21 metals, its reflectance near 633 nm missed the measured one by 4 percentage points in the median, but by 19 to 28 in copper, TiN and AuAl₂, and in an earlier test by 38 in VN."}, "notes": ["The spectrum is that of independent particles, without local fields or spin–orbit coupling. The free electrons' damping isn't calculated, but taken as 0.1 eV. The transitions between bands are smeared by 0.1 eV, and their lifetimes, which would smooth peaks and dips, are left out.", "A reflectance is a flat surface's at normal incidence, and the colour is that of its mirror reflection in daylight. They and ε are means over polarisations. The film is free-standing and has that mean ε, and the sunlight is AM1.5G. The sphere is far smaller than the wavelength, and a value for a range is a mean over photon energy. The dip is the lowest clear local minimum from 390 to 750 nm, and its place is only rough.", "These are the figures of the magnetic order that is given, and can change much with that order. The plasma energy and colour can be far off if the moments are false.", "The lowest plasmon is taken as the first energy at which ε₁ rises through zero with an ε₂ under 2, or under 5 if that zero is sharp. The strongest peak of energy loss can lie far higher. Over 8 eV ε₁ often grazes zero, so the plasmon can be many eV wide, and another zero could have counted. Its energy hasn't been tested against measurement.", "The remaining notes are on the crystal's structure and ground state.", "r²SCAN can give a metal moments that are too large, or that the real one lacks, and can choose the wrong order."], "caution": "The crystal's structure or ground state is in some doubt; see the notes after the results.", "structure": {"cell": {"a": 6.153}, "sites": [["Nb", "4a", 0, 0, 0], ["Fe", "4b", 0.5, 0.5, 0.5], ["Ru", "8c", 0.25, 0.25, 0.25]], "relaxed_in": "r²SCAN", "starting_structure": "a calculated one from the Alexandria database"}, "values": {"unscreened_plasma_energy_of_free_electrons_eV": 4.05, "lowest_plasmon_eV": 10.17, "interband_onset_eV": null, "reflectance_percent": {"450 nm": 62, "550 nm": 54, "633 nm": 53, "650 nm": 54}, "permittivity_at_633_nm": {"ε1": 7.9, "ε2": 24}, "dip_in_reflectance": {"wavelength_nm": 600, "reflectance_percent": 51}, "interband_ε2": {"0.5 eV": 40, "0.75 eV": 39, "1 eV": 31, "1.25 eV": 35, "1.5 eV": 45, "2 eV": 23, "3 eV": 33, "5 eV": 12}, "colour_CIELAB": {"L*": 79, "a*": 0, "b*": -7, "C*": 7}, "sunlight_absorbed_by_an_opaque_piece_percent": 41, "daylight_through_a_10_nm_film_percent": 15, "absorption_of_a_small_sphere_in_water_um2_per_um3": {"400 to 700 nm": 7.0, "700 to 1350 nm": 3.1}, "mean_interband_ε2_from_800_to_2500_nm": 37}, "ground_state": {"method": "r²SCAN", "program": "dft", "energy_above_hull_meV_per_atom": 0, "magnetic_order": "ferromagnetic"}, "notes_on_the_results": {"notes": ["The mean ε₁ first rises through zero at 0.61 eV, but with an ε₂ of 43 that is too damped to count as a plasmon. The lowest zero that is sharp, or has little loss, is the plasmon at 10.17 eV.", "Up to 8 eV, the mean ε₂ of the transitions between bands has local peaks of 48 at 1.4 eV and 38 at 2.7 eV. It is already over 1 at 0.3 eV, the lowest energy that is looked at, so no onset is given. A clear window, in which it stays under 1 just above the plasmon, is looked for only where the plasmon lies under 5 eV.", "Between 0.5 and 5 eV, a small sphere of it in water absorbs with its most prominent peak at 1.96 eV, where its cross-section for each volume is 7.1 μm² per μm³ and ε is 7.9 + 24i. By 5 eV that cross-section has risen further, to 37. The sphere's plasmon needs ε₁ near −3.5 and a small ε₂.", "The remaining notes are on the crystal's structure and ground state.", "The ground state leaves out spin–orbit coupling, which is strong on Ru, and can change or remove the moments, and with them the order and any gap."]}, "run_times": {"this_property": ["r²SCAN single point with independent-particle optics (4 atoms, 15×15×15 k-mesh, 72 bands, k·p interpolation between the k-points, spin-polarised): 2.4 min on 4 vCPUs (Intel Xeon)."]}}